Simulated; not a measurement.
{"formula": "K3La3CeSe8", "space_group": "R-3m", "property": "band gap", "method": {"name": "HSE06, without phonons or spin–orbit coupling, but for the values that name the coupling", "program": "dft", "known_error": "In our three tests on gaps that end in an empty f level, HSE06 without spin–orbit coupling lay 0 to 1.1 eV above the measured optical gap."}, "notes": ["The change that spin–orbit coupling makes to the gap is from HSE06 made self-consistent with it.", "Coordinates of k are in the reciprocal axes of the conventional cell.", "The remaining notes are on the crystal's structure and ground state.", "r²SCAN leaves the 4f electron of trivalent Ce at the Fermi level, which can make an insulator a metal. A partly filled 4f shell has several states in r²SCAN, and a calculation can end in one that is up to 0.1 eV per atom above the lowest."], "caution": "The crystal's structure or ground state is in some doubt; see the notes after the results.", "structure": {"cell": {"a": 8.747, "c": 22.723}, "sites": [["K", "9d", 0.5, 0, 0.5], ["La", "9e", 0.5, 0, 0], ["Ce", "3a", 0, 0, 0], ["Se", "6c", 0, 0, 0.2614], ["Se", "18h", 0.1594, 0.8406, 0.0686]], "relaxed_in": "r²SCAN+rVV10", "starting_structure": "a calculated one from the Alexandria database"}, "values": {"band_gap_eV": 2.17, "gap_type": "indirect", "valence_top_at": "Γ", "conduction_bottom_at": "zone-boundary point k = (0, 0, 1.5)", "least_direct_gap_eV": 2.25, "least_direct_gap_at": "zone-boundary point k = (0, 0, 1.5)", "band_gap_with_spin_orbit_eV": 1.97, "least_direct_gap_with_spin_orbit_eV": 2.05}, "ground_state": {"method": "r²SCAN+rVV10", "program": "dft", "energy_above_hull_meV_per_atom": 47, "band_gap_eV": 1.3, "magnetic_order": "none"}, "notes_on_the_results": {"notes": ["The remaining notes are on the crystal's structure and ground state.", "Its Ce comes out tetravalent, with no moment, which is doubtful in a compound without N, O, F or Cl: in our tests Ce was trivalent in all 30 such compounds that had a gap and a measured structure, though most of their formulas ask for that. So the real crystal, if it exists, may have moments on Ce, and then a narrower gap or none, whatever the method's usual error."]}, "run_times": {"this_property": ["HSE06 single point with band energies, 2 runs (15 atoms): 2.1 min (3×3×3 k-mesh, bands at 6 k-points) and 3.9 min (16 k-points, bands at 5 k-points) on 16 vCPUs.", "r²SCAN+SOC single point with band energies (15 atoms, 16 k-points, with a search for the band edges over many further k-points): 11 s on 16 vCPUs (AMD EPYC).", "HSE06+SOC single point with band energies (15 atoms, 16 k-points, bands at 1 k-point): 8.1 min on 32 vCPUs (Intel Xeon).", "r²SCAN single point, 2 runs (15 atoms): 14 s (108 k-points) and 17 s (25 k-points) on 4 vCPUs.", "r²SCAN single point with band energies, 2 runs (15 atoms, 25 k-points): 12 s (bands at 35 k-points) and 20 s (bands at 43 k-points) on 16 vCPUs (Intel Xeon).", "Together these used 6.2 vCPU-hours."]}}